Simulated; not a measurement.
{"material": "amorphous Ti₀.₆Si₀.₄O₂ on 4H-SiC", "family": "amorphous insulators on GaN and silicon carbide", "design": {"channel": "4H-SiC", "host": "Ti", "guest": "Si", "share": 0.4, "nitrogen": 0}, "what": "one periodic stack of amorphous Ti₀.₆Si₀.₄O₂ and 4H-SiC(0001), with two interfaces", "formula": "Ti21C120H24O82Si134", "method": "Quenched from the melt with the learned potential PET-MAD, and partly relaxed in r²SCAN with the channel's inner planes held. The barriers use this stack's line-up, HSE06 edges for the channel, and dielectric-dependent PBE0 edges for the vibrating glass. The channel is two mirrored halves, whose backs are capped with hydrogen and face each other across a gap.", "check_against_measurements": {"summary": "Barriers for holes were compared with 18 photoemission values from three groups, mostly of simple oxides on GaN. A change of insulator within one group's values was 0.63 eV off, against 1.03 eV for predicting no change, but among the metal oxides alone it was hardly better than predicting no change. Barriers for electrons failed the same check (1.6 eV off, no better than no change), and oxynitrides, the interface's own dipole and the other properties are unchecked.", "properties": {"barrier for holes": {"bar": "missed, with an error in a change of 0.63 eV, where 0.5 was allowed and predicting no change gives 1.03", "least_change_taken_as_resolved": "0.65 eV"}}, "failed": {"barrier for electrons": "an error in a change of 1.63 eV, against a bar of 0.50 and 1.60 for predicting no change"}}, "caveats": ["The hybrid's gaps of these glasses can miss those of real films by about 2 eV either way. Silica's is 9.9 eV against a measured 8.9 (Afanas'ev and Stesmans, 2000), and MgO's barriers on GaN are 2.3 eV for holes and 0.1 for electrons, against a measured 1.2 and 2.8 (Supardan and colleagues, 2019)."], "caution": "Some of these results are doubtful; see the notes after them.", "quench_ps": 14.1, "barriers_ev": {"electrons": 0.627, "holes": 2.355}, "r2scan_gap_at_one_k_point_ev": 2.055, "largest_force_left_ev_angstrom": 0.119, "structure_from_learned_potential": {"lattice_angstrom": [[9.228, 5.328, 0.0], [-9.228, 5.328, 0.0], [0.0, 0.0, 46.367]], "sites_fractional": [["Si", 0.999, 0.5023, 0.5891], ["Si", 0.1626, 0.833, 0.59], ["Si", 0.0002, 0.004, 0.5904], ["Si", 0.1652, 0.3329, 0.5911], ["Si", 0.3283, 0.6708, 0.5917], ["Si", 0.3295, 0.169, 0.5907], ["Si", 0.5029, 0.506, 0.593], ["Si", 0.6616, 0.8343, 0.5907], ["Si", 0.4982, 0.0009, 0.5901], ["Si", 0.6624, 0.3358, 0.591], ["Si", 0.8322, 0.6725, 0.5896], ["Si", 0.8314, 0.1708, 0.5928], ["C", 0.1651, 0.6686, 0.5759], ["C", 0.331, 0.0018, 0.5779], ["C", 0.1651, 0.169, 0.5759], ["C", 0.3329, 0.5037, 0.5796], ["C", 0.4958, 0.8332, 0.5772], ["C", 0.4969, 0.3365, 0.578], ["C", 0.6646, 0.6695, 0.5767], ["C", 0.8308, 0.0031, 0.5787], ["C", 0.6659, 0.1697, 0.578], ["C", 0.8309, 0.5023, 0.5776], ["C", 0.9995, 0.8373, 0.5769], ["C", 0.9983, 0.3337, 0.5779], ["Si", 0.1668, 0.6671, 0.5361], ["Si", 0.3328, 0.0003, 0.5368], ["Si", 0.1665, 0.1671, 0.5362], ["Si", 0.3336, 0.5008, 0.5376], ["Si", 0.4989, 0.8326, 0.5366], ["Si", 0.4993, 0.3342, 0.5371], ["Si", 0.6659, 0.6668, 0.5366], ["Si", 0.8329, 0.0008, 0.5372], ["Si", 0.667, 0.1673, 0.537], ["Si", 0.8327, 0.5003, 0.5367], ["Si", 1.0, 0.8342, 0.5364], ["Si", 0.9995, 0.3327, 0.5369], ["C", 0.1667, 0.5, 0.5233], ["C", 0.3333, 0.8333, 0.5233], ["C", 0.1667, 1.0, 0.5233], ["C", 0.3333, 0.3333, 0.5233], ["C", 0.5, 0.6667, 0.5233], ["C", 0.5, 0.1667, 0.5233], ["C", 0.6667, 0.5, 0.5233], ["C", 0.8333, 0.8333, 0.5233], ["C", 0.6667, 1.0, 0.5233], ["C", 0.8333, 0.3333, 0.5233], ["C", 0.0, 0.6667, 0.5233], ["C", 0.0, 0.1667, 0.5233], ["Si", 0.1667, 0.5, 0.4824], ["Si", 0.3333, 0.8333, 0.4824], ["Si", 0.1667, 1.0, 0.4824], ["Si", 0.3333, 0.3333, 0.4824], ["Si", 0.5, 0.6667, 0.4824], ["Si", 0.5, 0.1667, 0.4824], ["Si", 0.6667, 0.5, 0.4824], ["Si", 0.8333, 0.8333, 0.4824], ["Si", 0.6667, 1.0, 0.4824], ["Si", 0.8333, 0.3333, 0.4824], ["Si", 0.0, 0.6667, 0.4824], ["Si", 0.0, 0.1667, 0.4824], ["C", 0.1667, 0.6667, 0.4688], ["C", 0.3333, 0.0, 0.4688], ["C", 0.1667, 0.1667, 0.4688], ["C", 0.3333, 0.5, 0.4688], ["C", 0.5, 0.8333, 0.4688], ["C", 0.5, 0.3333, 0.4688], ["C", 0.6667, 0.6667, 0.4688], ["C", 0.8333, 0.0, 0.4688], ["C", 0.6667, 0.1667, 0.4688], ["C", 0.8333, 0.5, 0.4688], ["C", 0.0, 0.8333, 0.4688], ["C", 0.0, 0.3333, 0.4688], ["Si", 0.1667, 0.6667, 0.4281], ["Si", 0.3333, 0.0, 0.4281], ["Si", 0.1667, 0.1667, 0.4281], ["Si", 0.3333, 0.5, 0.4281], ["Si", 0.5, 0.8333, 0.4281], ["Si", 0.5, 0.3333, 0.4281], ["Si", 0.6667, 0.6667, 0.4281], ["Si", 0.8333, 0.0, 0.4281], ["Si", 0.6667, 0.1667, 0.4281], ["Si", 0.8333, 0.5, 0.4281], ["Si", 0.0, 0.8333, 0.4281], ["Si", 0.0, 0.3333, 0.4281], ["C", 1.0, 0.5, 0.4147], ["C", 0.1667, 0.8333, 0.4147], ["C", 0.0, 0.0, 0.4147], ["C", 0.1667, 0.3333, 0.4147], ["C", 0.3333, 0.6667, 0.4147], ["C", 0.3333, 0.1667, 0.4147], ["C", 0.5, 0.5, 0.4147], ["C", 0.6667, 0.8333, 0.4147], ["C", 0.5, 1.0, 0.4147], ["C", 0.6667, 0.3333, 0.4147], ["C", 0.8333, 0.6667, 0.4147], ["C", 0.8333, 0.1667, 0.4147], ["Si", 1.0, 0.5, 0.3738], ["Si", 0.1667, 0.8333, 0.3738], ["Si", 0.0, 0.0, 0.3738], ["Si", 0.1667, 0.3333, 0.3738], ["Si", 0.3333, 0.6667, 0.3738], ["Si", 0.3333, 0.1667, 0.3738], ["Si", 0.5, 0.5, 0.3738], ["Si", 0.6667, 0.8333, 0.3738], ["Si", 0.5, 1.0, 0.3738], ["Si", 0.6667, 0.3333, 0.3738], ["Si", 0.8333, 0.6667, 0.3738], ["Si", 0.8333, 0.1667, 0.3738], ["C", 0.1667, 0.6667, 0.3602], ["C", 0.3333, 0.0, 0.3602], ["C", 0.1667, 0.1667, 0.3602], ["C", 0.3333, 0.5, 0.3602], ["C", 0.5, 0.8333, 0.3602], ["C", 0.5, 0.3333, 0.3602], ["C", 0.6667, 0.6667, 0.3602], ["C", 0.8333, 0.0, 0.3602], ["C", 0.6667, 0.1667, 0.3602], ["C", 0.8333, 0.5, 0.3602], ["C", 0.0, 0.8333, 0.3602], ["C", 0.0, 0.3333, 0.3602], ["H", 0.1667, 0.6667, 0.3371], ["H", 0.3333, 0.0, 0.3371], ["H", 0.1667, 0.1667, 0.3371], ["H", 0.3333, 0.5, 0.3371], ["H", 0.5, 0.8333, 0.3371], ["H", 0.5, 0.3333, 0.3371], ["H", 0.6667, 0.6667, 0.3371], ["H", 0.8333, 0.0, 0.3371], ["H", 0.6667, 0.1667, 0.3371], ["H", 0.8333, 0.5, 0.3371], ["H", 0.0, 0.8333, 0.3371], ["H", 0.0, 0.3333, 0.3371], ["Si", 0.9996, 0.4993, 0.9984], ["Si", 0.1708, 0.8356, 0.0008], ["Si", 0.0017, 0.9995, 0.0009], ["Si", 0.1635, 0.3341, 0.0008], ["Si", 0.3334, 0.6675, 0.0009], ["Si", 0.3326, 0.1736, 0.9988], ["Si", 0.4998, 0.5051, 0.9999], ["Si", 0.6632, 0.834, 0.0003], ["Si", 0.5021, 0.0047, 0.0011], ["Si", 0.6655, 0.3346, 0.0004], ["Si", 0.8334, 0.6749, 0.9986], ["Si", 0.8301, 0.1702, 0.0013], ["C", 0.1657, 0.6657, 0.0131], ["C", 0.3349, 0.0062, 0.0131], ["C", 0.1658, 0.1683, 0.0136], ["C", 0.3318, 0.4999, 0.0141], ["C", 0.4987, 0.8361, 0.0142], ["C", 0.4998, 0.3377, 0.0127], ["C", 0.6669, 0.6696, 0.0138], ["C", 0.8325, 0.0014, 0.0125], ["C", 0.666, 0.1698, 0.0155], ["C", 0.8339, 0.505, 0.0114], ["C", 0.0017, 0.8335, 0.014], ["C", 0.9978, 0.3346, 0.0141], ["Si", 0.1662, 0.6659, 0.0541], ["Si", 0.3337, 0.0016, 0.0541], ["Si", 0.1668, 0.1669, 0.0543], ["Si", 0.3331, 0.4999, 0.0545], ["Si", 0.4998, 0.8338, 0.0546], ["Si", 0.4998, 0.3341, 0.054], ["Si", 0.6668, 0.667, 0.0543], ["Si", 0.8329, 0.0001, 0.0541], ["Si", 0.6665, 0.1672, 0.0551], ["Si", 0.8337, 0.5013, 0.0535], ["Si", 0.0001, 0.8328, 0.0544], ["Si", 0.9996, 0.3338, 0.0545], ["C", 0.1667, 0.5, 0.0678], ["C", 0.3333, 0.8333, 0.0678], ["C", 0.1667, 1.0, 0.0678], ["C", 0.3333, 0.3333, 0.0678], ["C", 0.5, 0.6667, 0.0678], ["C", 0.5, 0.1667, 0.0678], ["C", 0.6667, 0.5, 0.0678], ["C", 0.8333, 0.8333, 0.0678], ["C", 0.6667, 1.0, 0.0678], ["C", 0.8333, 0.3333, 0.0678], ["C", 0.0, 0.6667, 0.0678], ["C", 0.0, 0.1667, 0.0678], ["Si", 0.1667, 0.5, 0.1086], ["Si", 0.3333, 0.8333, 0.1086], ["Si", 0.1667, 1.0, 0.1086], ["Si", 0.3333, 0.3333, 0.1086], ["Si", 0.5, 0.6667, 0.1086], ["Si", 0.5, 0.1667, 0.1086], ["Si", 0.6667, 0.5, 0.1086], ["Si", 0.8333, 0.8333, 0.1086], ["Si", 0.6667, 1.0, 0.1086], ["Si", 0.8333, 0.3333, 0.1086], ["Si", 0.0, 0.6667, 0.1086], ["Si", 0.0, 0.1667, 0.1086], ["C", 0.1667, 0.6667, 0.1222], ["C", 0.3333, 0.0, 0.1222], ["C", 0.1667, 0.1667, 0.1222], ["C", 0.3333, 0.5, 0.1222], ["C", 0.5, 0.8333, 0.1222], ["C", 0.5, 0.3333, 0.1222], ["C", 0.6667, 0.6667, 0.1222], ["C", 0.8333, 0.0, 0.1222], ["C", 0.6667, 0.1667, 0.1222], ["C", 0.8333, 0.5, 0.1222], ["C", 0.0, 0.8333, 0.1222], ["C", 0.0, 0.3333, 0.1222], ["Si", 0.1667, 0.6667, 0.1629], ["Si", 0.3333, 0.0, 0.1629], ["Si", 0.1667, 0.1667, 0.1629], ["Si", 0.3333, 0.5, 0.1629], ["Si", 0.5, 0.8333, 0.1629], ["Si", 0.5, 0.3333, 0.1629], ["Si", 0.6667, 0.6667, 0.1629], ["Si", 0.8333, 0.0, 0.1629], ["Si", 0.6667, 0.1667, 0.1629], ["Si", 0.8333, 0.5, 0.1629], ["Si", 0.0, 0.8333, 0.1629], ["Si", 0.0, 0.3333, 0.1629], ["C", 1.0, 0.5, 0.1764], ["C", 0.1667, 0.8333, 0.1764], ["C", 0.0, 0.0, 0.1764], ["C", 0.1667, 0.3333, 0.1764], ["C", 0.3333, 0.6667, 0.1764], ["C", 0.3333, 0.1667, 0.1764], ["C", 0.5, 0.5, 0.1764], ["C", 0.6667, 0.8333, 0.1764], ["C", 0.5, 1.0, 0.1764], ["C", 0.6667, 0.3333, 0.1764], ["C", 0.8333, 0.6667, 0.1764], ["C", 0.8333, 0.1667, 0.1764], ["Si", 1.0, 0.5, 0.2172], ["Si", 0.1667, 0.8333, 0.2172], ["Si", 0.0, 0.0, 0.2172], ["Si", 0.1667, 0.3333, 0.2172], ["Si", 0.3333, 0.6667, 0.2172], ["Si", 0.3333, 0.1667, 0.2172], ["Si", 0.5, 0.5, 0.2172], ["Si", 0.6667, 0.8333, 0.2172], ["Si", 0.5, 1.0, 0.2172], ["Si", 0.6667, 0.3333, 0.2172], ["Si", 0.8333, 0.6667, 0.2172], ["Si", 0.8333, 0.1667, 0.2172], ["C", 0.1667, 0.6667, 0.2308], ["C", 0.3333, 0.0, 0.2308], ["C", 0.1667, 0.1667, 0.2308], ["C", 0.3333, 0.5, 0.2308], ["C", 0.5, 0.8333, 0.2308], ["C", 0.5, 0.3333, 0.2308], ["C", 0.6667, 0.6667, 0.2308], ["C", 0.8333, 0.0, 0.2308], ["C", 0.6667, 0.1667, 0.2308], ["C", 0.8333, 0.5, 0.2308], ["C", 0.0, 0.8333, 0.2308], ["C", 0.0, 0.3333, 0.2308], ["H", 0.1667, 0.6667, 0.2539], ["H", 0.3333, 0.0, 0.2539], ["H", 0.1667, 0.1667, 0.2539], ["H", 0.3333, 0.5, 0.2539], ["H", 0.5, 0.8333, 0.2539], ["H", 0.5, 0.3333, 0.2539], ["H", 0.6667, 0.6667, 0.2539], ["H", 0.8333, 0.0, 0.2539], ["H", 0.6667, 0.1667, 0.2539], ["H", 0.8333, 0.5, 0.2539], ["H", 0.0, 0.8333, 0.2539], ["H", 0.0, 0.3333, 0.2539], ["O", 0.1629, 0.3093, 0.6262], ["O", 0.7738, 0.8247, 0.6759], ["O", 0.8632, 0.9185, 0.9196], ["Ti", 0.812, 0.1036, 0.7189], ["O", 0.248, 0.0982, 0.8627], ["Ti", 0.4082, 0.2671, 0.8693], ["O", 0.2182, 0.7407, 0.7245], ["O", 0.3082, 0.0268, 0.9231], ["Si", 0.6616, 0.1703, 0.9521], ["O", 0.2165, 0.7792, 0.8192], ["O", 0.6584, 0.1763, 0.9182], ["O", 0.2542, 0.7666, 0.916], ["Si", 0.9261, 0.8492, 0.943], ["O", 0.8116, 0.1802, 0.966], ["Si", 0.1632, 0.1654, 0.6392], ["O", 0.0024, 0.4826, 0.9633], ["Si", 0.0449, 0.7029, 0.8123], ["O", 0.0433, 0.0415, 0.8147], ["Ti", 0.6992, 0.2152, 0.8796], ["O", 0.4788, 0.7145, 0.7544], ["Ti", 0.054, 0.5855, 0.7097], ["O", 0.9031, 0.6087, 0.7214], ["O", 0.1681, 0.4743, 0.9118], ["O", 0.3032, 0.6806, 0.6276], ["O", 0.6516, 0.9233, 0.7268], ["O", 0.1891, 0.8372, 0.9664], ["O", 0.9337, 0.202, 0.9175], ["Ti", 0.5074, 0.1934, 0.7225], ["O", 0.9088, 0.2197, 0.7521], ["O", 0.5278, 0.5271, 0.6281], ["O", 0.4927, 0.8891, 0.825], ["O", 0.8233, 0.3595, 0.6702], ["O", 0.8338, 0.7042, 0.9633], ["Ti", 0.3099, 0.6504, 0.9008], ["Si", 0.5295, 0.3694, 0.7756], ["Si", 0.341, 0.7441, 0.8299], ["O", 0.3886, 0.3624, 0.79], ["O", 0.3373, 0.9455, 0.6721], ["O", 0.5008, 0.5299, 0.9647], ["Si", 0.2965, 0.1702, 0.9296], ["O", 0.9181, 0.1948, 0.6859], ["Ti", 0.4411, 0.8083, 0.7251], ["O", 0.3151, 0.6887, 0.8631], ["O", 0.7985, 0.2153, 0.811], ["O", 0.665, 0.5312, 0.7816], ["Ti", 0.8446, 0.7484, 0.7013], ["Ti", 0.0439, 0.3638, 0.9395], ["O", 0.1481, 0.8058, 0.6251], ["Si", 0.0832, 0.336, 0.748], ["O", 0.6918, 0.9694, 0.7828], ["Ti", 0.6903, 0.6951, 0.646], ["O", 0.3253, 0.347, 0.8453], ["O", 0.725, 0.5747, 0.6759], ["Si", 0.1453, 0.6627, 0.6387], ["Si", 0.9765, 0.0829, 0.9077], ["O", 0.1109, 0.6448, 0.6724], ["O", 0.525, 0.0239, 0.9659], ["Ti", 0.6751, 0.8276, 0.7598], ["O", 0.5736, 0.2633, 0.8627], ["O", 0.9582, 0.7739, 0.8284], ["Si", 0.8123, 0.2045, 0.6622], ["Ti", 0.127, 0.1574, 0.8459], ["O", 0.3305, 0.1954, 0.9641], ["Ti", 0.6868, 0.9954, 0.8241], ["O", 0.1504, 0.331, 0.9656], ["Ti", 0.2764, 0.4242, 0.8084], ["O", 0.0947, 0.3215, 0.832], ["O", 0.9832, 0.535, 0.8213], ["O", 0.1632, 0.2608, 0.7321], ["O", 0.641, 0.8149, 0.9651], ["O", 0.4081, 0.2985, 0.9085], ["O", 0.831, 0.6911, 0.6246], ["O", 0.6496, 0.825, 0.6259], ["O", 0.1592, 0.161, 0.6734], ["O", 0.7466, 0.7143, 0.7345], ["Si", 0.1982, 0.8613, 0.9319], ["O", 0.2828, 0.0922, 0.7206], ["O", 0.6588, 0.3115, 0.9655], ["O", 0.6833, 0.1992, 0.7321], ["O", 0.5121, 0.3456, 0.7406], ["O", 0.9884, 0.0886, 0.8729], ["O", 0.0338, 0.8174, 0.9236], ["O", 0.5005, 0.9913, 0.6247], ["O", 0.084, 0.4513, 0.7249], ["O", 0.6572, 0.0703, 0.6744], ["O", 0.7739, 0.8888, 0.8316], ["O", 0.6926, 0.0678, 0.8613], ["O", 0.0523, 0.88, 0.7012], ["O", 0.6527, 0.3381, 0.6259], ["Ti", 0.8353, 0.6269, 0.7614], ["Ti", 0.9434, 0.3602, 0.8335], ["O", 0.8806, 0.3587, 0.8693], ["O", 0.4485, 0.7709, 0.6871], ["O", 0.832, 0.8137, 0.7822], ["O", 0.4311, 0.9793, 0.7266], ["O", 0.5711, 0.2448, 0.7843], ["Ti", 0.1132, 0.1019, 0.7104], ["Si", 0.4978, 0.6718, 0.9516], ["Si", 0.9007, 0.8773, 0.814], ["O", 0.5336, 0.2584, 0.686], ["O", 0.0046, 0.9826, 0.9663], ["O", 0.0151, 0.7147, 0.7782], ["O", 0.0208, 0.0229, 0.6255], ["O", 0.9207, 0.0118, 0.723], ["O", 0.3484, 0.6132, 0.8131], ["Ti", 0.2437, 0.9137, 0.7059], ["O", 0.3075, 0.1678, 0.6258], ["O", 0.838, 0.442, 0.7669], ["O", 0.835, 0.1831, 0.6283], ["O", 0.1559, 0.4052, 0.7781], ["Ti", 0.6741, 0.391, 0.6636], ["Ti", 0.4856, 0.9199, 0.6608], ["Ti", 0.7461, 0.2588, 0.7721], ["O", 0.4794, 0.6751, 0.9175], ["O", 0.0153, 0.5161, 0.6242], ["O", 0.3542, 0.6686, 0.9659], ["O", 0.137, 0.1381, 0.9208]]}, "structure_after_r2scan": {"lattice_angstrom": [[9.228, 5.328, 0.0], [-9.228, 5.328, 0.0], [0.0, 0.0, 46.367]], "sites_fractional": [["Si", 0.0013, 0.5005, 0.5895], ["Si", 0.1643, 0.8305, 0.5904], ["Si", 0.0021, 0.0017, 0.5906], ["Si", 0.1667, 0.3302, 0.5914], ["Si", 0.3306, 0.6681, 0.5908], ["Si", 0.3322, 0.1665, 0.5903], ["Si", 0.503, 0.5019, 0.5927], ["Si", 0.6609, 0.8306, 0.5916], ["Si", 0.5014, 0.9995, 0.5902], ["Si", 0.6657, 0.3337, 0.5909], ["Si", 0.833, 0.6701, 0.5895], ["Si", 0.8334, 0.1674, 0.5924], ["C", 0.1665, 0.6666, 0.5759], ["C", 0.3329, 0.9992, 0.5781], ["C", 0.1666, 0.1668, 0.576], ["C", 0.3336, 0.5007, 0.5794], ["C", 0.4977, 0.8314, 0.577], ["C", 0.4995, 0.3341, 0.578], ["C", 0.6652, 0.6675, 0.577], ["C", 0.8313, 0.9989, 0.5791], ["C", 0.6683, 0.1682, 0.5778], ["C", 0.8333, 0.501, 0.5778], ["C", 0.0009, 0.8351, 0.5771], ["C", 0.0, 0.3319, 0.5781], ["Si", 0.167, 0.6668, 0.5361], ["Si", 0.333, 0.9996, 0.5369], ["Si", 0.1666, 0.1667, 0.5362], ["Si", 0.3335, 0.5001, 0.5375], ["Si", 0.4994, 0.8324, 0.5366], ["Si", 0.4998, 0.3338, 0.537], ["Si", 0.6659, 0.6668, 0.5367], ["Si", 0.8327, 0.9996, 0.5374], ["Si", 0.6673, 0.1671, 0.537], ["Si", 0.8331, 0.5001, 0.5368], ["Si", 0.0004, 0.8339, 0.5365], ["Si", 1.0, 0.3326, 0.537], ["C", 0.1667, 0.5, 0.5233], ["C", 0.3333, 0.8333, 0.5233], ["C", 0.1667, 1.0, 0.5233], ["C", 0.3333, 0.3333, 0.5233], ["C", 0.5, 0.6667, 0.5233], ["C", 0.5, 0.1667, 0.5233], ["C", 0.6667, 0.5, 0.5233], ["C", 0.8333, 0.8333, 0.5233], ["C", 0.6667, 1.0, 0.5233], ["C", 0.8333, 0.3333, 0.5233], ["C", 0.0, 0.6667, 0.5233], ["C", 0.0, 0.1667, 0.5233], ["Si", 0.1667, 0.5, 0.4824], ["Si", 0.3333, 0.8333, 0.4824], ["Si", 0.1667, 1.0, 0.4824], ["Si", 0.3333, 0.3333, 0.4824], ["Si", 0.5, 0.6667, 0.4824], ["Si", 0.5, 0.1667, 0.4824], ["Si", 0.6667, 0.5, 0.4824], ["Si", 0.8333, 0.8333, 0.4824], ["Si", 0.6667, 1.0, 0.4824], ["Si", 0.8333, 0.3333, 0.4824], ["Si", 0.0, 0.6667, 0.4824], ["Si", 0.0, 0.1667, 0.4824], ["C", 0.1667, 0.6667, 0.4688], ["C", 0.3333, 0.0, 0.4688], ["C", 0.1667, 0.1667, 0.4688], ["C", 0.3333, 0.5, 0.4688], ["C", 0.5, 0.8333, 0.4688], ["C", 0.5, 0.3333, 0.4688], ["C", 0.6667, 0.6667, 0.4688], ["C", 0.8333, 0.0, 0.4688], ["C", 0.6667, 0.1667, 0.4688], ["C", 0.8333, 0.5, 0.4688], ["C", 0.0, 0.8333, 0.4688], ["C", 0.0, 0.3333, 0.4688], ["Si", 0.1667, 0.6667, 0.4281], ["Si", 0.3333, 0.0, 0.4281], ["Si", 0.1667, 0.1667, 0.4281], ["Si", 0.3333, 0.5, 0.4281], ["Si", 0.5, 0.8333, 0.4281], ["Si", 0.5, 0.3333, 0.4281], ["Si", 0.6667, 0.6667, 0.4281], ["Si", 0.8333, 0.0, 0.4281], ["Si", 0.6667, 0.1667, 0.4281], ["Si", 0.8333, 0.5, 0.4281], ["Si", 0.0, 0.8333, 0.4281], ["Si", 0.0, 0.3333, 0.4281], ["C", 1.0, 0.5, 0.4147], ["C", 0.1667, 0.8333, 0.4147], ["C", 0.0, 0.0, 0.4147], ["C", 0.1667, 0.3333, 0.4147], ["C", 0.3333, 0.6667, 0.4147], ["C", 0.3333, 0.1667, 0.4147], ["C", 0.5, 0.5, 0.4147], ["C", 0.6667, 0.8333, 0.4147], ["C", 0.5, 1.0, 0.4147], ["C", 0.6667, 0.3333, 0.4147], ["C", 0.8333, 0.6667, 0.4147], ["C", 0.8333, 0.1667, 0.4147], ["Si", 1.0, 0.5, 0.3738], ["Si", 0.1667, 0.8333, 0.3738], ["Si", 0.0, 0.0, 0.3738], ["Si", 0.1667, 0.3333, 0.3738], ["Si", 0.3333, 0.6667, 0.3738], ["Si", 0.3333, 0.1667, 0.3738], ["Si", 0.5, 0.5, 0.3738], ["Si", 0.6667, 0.8333, 0.3738], ["Si", 0.5, 1.0, 0.3738], ["Si", 0.6667, 0.3333, 0.3738], ["Si", 0.8333, 0.6667, 0.3738], ["Si", 0.8333, 0.1667, 0.3738], ["C", 0.1667, 0.6667, 0.3602], ["C", 0.3333, 0.0, 0.3602], ["C", 0.1667, 0.1667, 0.3602], ["C", 0.3333, 0.5, 0.3602], ["C", 0.5, 0.8333, 0.3602], ["C", 0.5, 0.3333, 0.3602], ["C", 0.6667, 0.6667, 0.3602], ["C", 0.8333, 0.0, 0.3602], ["C", 0.6667, 0.1667, 0.3602], ["C", 0.8333, 0.5, 0.3602], ["C", 0.0, 0.8333, 0.3602], ["C", 0.0, 0.3333, 0.3602], ["H", 0.1667, 0.6667, 0.3371], ["H", 0.3333, 0.0, 0.3371], ["H", 0.1667, 0.1667, 0.3371], ["H", 0.3333, 0.5, 0.3371], ["H", 0.5, 0.8333, 0.3371], ["H", 0.5, 0.3333, 0.3371], ["H", 0.6667, 0.6667, 0.3371], ["H", 0.8333, 0.0, 0.3371], ["H", 0.6667, 0.1667, 0.3371], ["H", 0.8333, 0.5, 0.3371], ["H", 0.0, 0.8333, 0.3371], ["H", 0.0, 0.3333, 0.3371], ["Si", 0.9997, 0.4965, 0.9983], ["Si", 0.1701, 0.832, 0.0006], ["Si", 0.002, 0.9965, 0.0008], ["Si", 0.1633, 0.3308, 0.001], ["Si", 0.3335, 0.6654, 0.001], ["Si", 0.3327, 0.1706, 0.9987], ["Si", 0.4997, 0.5023, 0.0], ["Si", 0.6633, 0.8315, 0.0005], ["Si", 0.5021, 0.0016, 0.001], ["Si", 0.6654, 0.3314, 0.9999], ["Si", 0.8331, 0.6718, 0.9989], ["Si", 0.8311, 0.1677, 0.0013], ["C", 0.1656, 0.6633, 0.0132], ["C", 0.3345, 0.0032, 0.0127], ["C", 0.166, 0.1655, 0.0135], ["C", 0.3315, 0.4975, 0.014], ["C", 0.4988, 0.8339, 0.0143], ["C", 0.5003, 0.3351, 0.0125], ["C", 0.6668, 0.6672, 0.014], ["C", 0.8331, 0.9992, 0.0124], ["C", 0.6664, 0.1675, 0.0152], ["C", 0.8334, 0.502, 0.0111], ["C", 0.0019, 0.831, 0.014], ["C", 0.9981, 0.3323, 0.0142], ["Si", 0.1661, 0.6653, 0.0541], ["Si", 0.3336, 0.0011, 0.0539], ["Si", 0.1667, 0.1663, 0.0542], ["Si", 0.3329, 0.4993, 0.0544], ["Si", 0.4997, 0.8335, 0.0546], ["Si", 0.5, 0.3337, 0.0538], ["Si", 0.6668, 0.6665, 0.0543], ["Si", 0.833, 0.9997, 0.054], ["Si", 0.6666, 0.1669, 0.0549], ["Si", 0.8336, 0.5007, 0.0533], ["Si", 0.0002, 0.8324, 0.0544], ["Si", 0.9996, 0.3334, 0.0545], ["C", 0.1667, 0.5, 0.0678], ["C", 0.3333, 0.8333, 0.0678], ["C", 0.1667, 1.0, 0.0678], ["C", 0.3333, 0.3333, 0.0678], ["C", 0.5, 0.6667, 0.0678], ["C", 0.5, 0.1667, 0.0678], ["C", 0.6667, 0.5, 0.0678], ["C", 0.8333, 0.8333, 0.0678], ["C", 0.6667, 1.0, 0.0678], ["C", 0.8333, 0.3333, 0.0678], ["C", 0.0, 0.6667, 0.0678], ["C", 0.0, 0.1667, 0.0678], ["Si", 0.1667, 0.5, 0.1086], ["Si", 0.3333, 0.8333, 0.1086], ["Si", 0.1667, 1.0, 0.1086], ["Si", 0.3333, 0.3333, 0.1086], ["Si", 0.5, 0.6667, 0.1086], ["Si", 0.5, 0.1667, 0.1086], ["Si", 0.6667, 0.5, 0.1086], ["Si", 0.8333, 0.8333, 0.1086], ["Si", 0.6667, 1.0, 0.1086], ["Si", 0.8333, 0.3333, 0.1086], ["Si", 0.0, 0.6667, 0.1086], ["Si", 0.0, 0.1667, 0.1086], ["C", 0.1667, 0.6667, 0.1222], ["C", 0.3333, 0.0, 0.1222], ["C", 0.1667, 0.1667, 0.1222], ["C", 0.3333, 0.5, 0.1222], ["C", 0.5, 0.8333, 0.1222], ["C", 0.5, 0.3333, 0.1222], ["C", 0.6667, 0.6667, 0.1222], ["C", 0.8333, 0.0, 0.1222], ["C", 0.6667, 0.1667, 0.1222], ["C", 0.8333, 0.5, 0.1222], ["C", 0.0, 0.8333, 0.1222], ["C", 0.0, 0.3333, 0.1222], ["Si", 0.1667, 0.6667, 0.1629], ["Si", 0.3333, 0.0, 0.1629], ["Si", 0.1667, 0.1667, 0.1629], ["Si", 0.3333, 0.5, 0.1629], ["Si", 0.5, 0.8333, 0.1629], ["Si", 0.5, 0.3333, 0.1629], ["Si", 0.6667, 0.6667, 0.1629], ["Si", 0.8333, 0.0, 0.1629], ["Si", 0.6667, 0.1667, 0.1629], ["Si", 0.8333, 0.5, 0.1629], ["Si", 0.0, 0.8333, 0.1629], ["Si", 0.0, 0.3333, 0.1629], ["C", 1.0, 0.5, 0.1764], ["C", 0.1667, 0.8333, 0.1764], ["C", 0.0, 0.0, 0.1764], ["C", 0.1667, 0.3333, 0.1764], ["C", 0.3333, 0.6667, 0.1764], ["C", 0.3333, 0.1667, 0.1764], ["C", 0.5, 0.5, 0.1764], ["C", 0.6667, 0.8333, 0.1764], ["C", 0.5, 1.0, 0.1764], ["C", 0.6667, 0.3333, 0.1764], ["C", 0.8333, 0.6667, 0.1764], ["C", 0.8333, 0.1667, 0.1764], ["Si", 1.0, 0.5, 0.2172], ["Si", 0.1667, 0.8333, 0.2172], ["Si", 0.0, 0.0, 0.2172], ["Si", 0.1667, 0.3333, 0.2172], ["Si", 0.3333, 0.6667, 0.2172], ["Si", 0.3333, 0.1667, 0.2172], ["Si", 0.5, 0.5, 0.2172], ["Si", 0.6667, 0.8333, 0.2172], ["Si", 0.5, 1.0, 0.2172], ["Si", 0.6667, 0.3333, 0.2172], ["Si", 0.8333, 0.6667, 0.2172], ["Si", 0.8333, 0.1667, 0.2172], ["C", 0.1667, 0.6667, 0.2308], ["C", 0.3333, 0.0, 0.2308], ["C", 0.1667, 0.1667, 0.2308], ["C", 0.3333, 0.5, 0.2308], ["C", 0.5, 0.8333, 0.2308], ["C", 0.5, 0.3333, 0.2308], ["C", 0.6667, 0.6667, 0.2308], ["C", 0.8333, 0.0, 0.2308], ["C", 0.6667, 0.1667, 0.2308], ["C", 0.8333, 0.5, 0.2308], ["C", 0.0, 0.8333, 0.2308], ["C", 0.0, 0.3333, 0.2308], ["H", 0.1667, 0.6667, 0.2539], ["H", 0.3333, 0.0, 0.2539], ["H", 0.1667, 0.1667, 0.2539], ["H", 0.3333, 0.5, 0.2539], ["H", 0.5, 0.8333, 0.2539], ["H", 0.5, 0.3333, 0.2539], ["H", 0.6667, 0.6667, 0.2539], ["H", 0.8333, 0.0, 0.2539], ["H", 0.6667, 0.1667, 0.2539], ["H", 0.8333, 0.5, 0.2539], ["H", 0.0, 0.8333, 0.2539], ["H", 0.0, 0.3333, 0.2539], ["O", 0.1673, 0.3055, 0.6266], ["O", 0.7842, 0.8086, 0.6755], ["O", 0.8654, 0.9128, 0.9196], ["Ti", 0.8309, 0.0637, 0.7173], ["O", 0.2526, 0.0587, 0.8646], ["Ti", 0.4174, 0.2257, 0.8693], ["O", 0.2374, 0.6974, 0.723], ["O", 0.3079, 0.0145, 0.924], ["Si", 0.6635, 0.1641, 0.9518], ["O", 0.2351, 0.7396, 0.8168], ["O", 0.6632, 0.1629, 0.9177], ["O", 0.2472, 0.7538, 0.9145], ["Si", 0.9261, 0.8428, 0.9432], ["O", 0.816, 0.1781, 0.9656], ["Si", 0.1706, 0.1621, 0.639], ["O", 0.0031, 0.4768, 0.9631], ["Si", 0.063, 0.6622, 0.8104], ["O", 0.0578, 0.9988, 0.8149], ["Ti", 0.7136, 0.1807, 0.8791], ["O", 0.4943, 0.6707, 0.7521], ["Ti", 0.0685, 0.5462, 0.709], ["O", 0.9254, 0.5818, 0.7198], ["O", 0.1686, 0.4623, 0.9132], ["O", 0.3122, 0.6795, 0.6271], ["O", 0.6725, 0.8839, 0.7264], ["O", 0.186, 0.8253, 0.9662], ["O", 0.9345, 0.1922, 0.9157], ["Ti", 0.5223, 0.1468, 0.7193], ["O", 0.9282, 0.175, 0.7506], ["O", 0.5252, 0.5188, 0.6278], ["O", 0.5099, 0.8476, 0.8259], ["O", 0.8357, 0.3351, 0.6711], ["O", 0.8336, 0.6995, 0.9636], ["Ti", 0.3085, 0.6366, 0.9015], ["Si", 0.5461, 0.3266, 0.7739], ["Si", 0.3556, 0.7037, 0.8297], ["O", 0.4066, 0.3215, 0.7887], ["O", 0.3565, 0.8935, 0.669], ["O", 0.5003, 0.5262, 0.9648], ["Si", 0.3002, 0.1606, 0.9295], ["O", 0.9291, 0.1658, 0.6846], ["Ti", 0.4634, 0.7673, 0.7217], ["O", 0.3179, 0.6525, 0.8629], ["O", 0.816, 0.1736, 0.8092], ["O", 0.6811, 0.4906, 0.7782], ["Ti", 0.8675, 0.7403, 0.7], ["Ti", 0.0385, 0.352, 0.9402], ["O", 0.1515, 0.8021, 0.6256], ["Si", 0.1021, 0.2953, 0.7467], ["O", 0.7049, 0.9231, 0.7831], ["Ti", 0.6871, 0.6722, 0.6473], ["O", 0.338, 0.3017, 0.8438], ["O", 0.733, 0.5577, 0.6756], ["Si", 0.1556, 0.6624, 0.6389], ["Si", 0.9817, 0.0748, 0.9072], ["O", 0.124, 0.6348, 0.6729], ["O", 0.5277, 0.0188, 0.9658], ["Ti", 0.6879, 0.7832, 0.7596], ["O", 0.5794, 0.2146, 0.862], ["O", 0.9748, 0.7298, 0.8271], ["Si", 0.8209, 0.1791, 0.6621], ["Ti", 0.1377, 0.1196, 0.8458], ["O", 0.3328, 0.1918, 0.9638], ["Ti", 0.704, 0.9545, 0.8241], ["O", 0.1465, 0.3209, 0.9657], ["Ti", 0.2931, 0.3836, 0.8072], ["O", 0.1114, 0.2831, 0.8303], ["O", 0.0014, 0.4932, 0.8185], ["O", 0.1831, 0.2167, 0.7325], ["O", 0.6415, 0.8118, 0.9652], ["O", 0.4156, 0.2792, 0.9071], ["O", 0.8296, 0.6874, 0.6246], ["O", 0.6379, 0.8132, 0.6274], ["O", 0.1771, 0.153, 0.6732], ["O", 0.7696, 0.685, 0.7335], ["Si", 0.1946, 0.8488, 0.9317], ["O", 0.3042, 0.0481, 0.7163], ["O", 0.6595, 0.305, 0.9648], ["O", 0.6999, 0.1552, 0.7309], ["O", 0.5232, 0.2924, 0.7393], ["O", 0.9984, 0.0703, 0.8724], ["O", 0.0315, 0.8088, 0.9235], ["O", 0.5154, 0.9904, 0.6245], ["O", 0.1001, 0.409, 0.7233], ["O", 0.6697, 0.0358, 0.673], ["O", 0.7899, 0.846, 0.8318], ["O", 0.712, 0.0337, 0.8611], ["O", 0.0733, 0.8511, 0.6968], ["O", 0.6646, 0.3374, 0.6261], ["Ti", 0.8549, 0.5907, 0.7593], ["Ti", 0.957, 0.3188, 0.8318], ["O", 0.8896, 0.3263, 0.8667], ["O", 0.4792, 0.7341, 0.6841], ["O", 0.8471, 0.7714, 0.782], ["O", 0.4493, 0.935, 0.723], ["O", 0.5947, 0.2091, 0.7842], ["Ti", 0.1398, 0.0679, 0.7081], ["Si", 0.4986, 0.6688, 0.952], ["Si", 0.9159, 0.8342, 0.8138], ["O", 0.5506, 0.2273, 0.6839], ["O", 0.0066, 0.9776, 0.9661], ["O", 0.0335, 0.6759, 0.7764], ["O", 0.0263, 0.0202, 0.6258], ["O", 0.9416, 0.9701, 0.7187], ["O", 0.3664, 0.572, 0.8139], ["Ti", 0.2597, 0.864, 0.7016], ["O", 0.3141, 0.1658, 0.6254], ["O", 0.8573, 0.4031, 0.7637], ["O", 0.8407, 0.1723, 0.6278], ["O", 0.174, 0.3681, 0.7768], ["Ti", 0.6908, 0.3739, 0.6641], ["Ti", 0.5145, 0.8808, 0.6551], ["Ti", 0.764, 0.2204, 0.7702], ["O", 0.4811, 0.6707, 0.9177], ["O", 0.0231, 0.5164, 0.6245], ["O", 0.3548, 0.666, 0.9659], ["O", 0.1427, 0.1344, 0.9205]]}, "definitions": "The barrier for holes is the channel's valence edge less the insulator's, and that for electrons is the insulator's conduction edge less the channel's. By our own rule, the glass's valence edge passes over one filled level for every 20 anions, which in oxides usually puts it 0.2 to 0.7 eV under the highest, and with nitrogen can put it further. Its conduction edge passes over up to as many empty levels that are spread over fewer than ten atoms.", "notes_on_the_results": {"known_limit": "Against 12 measured cases on GaN and SiC, ten of this method's conduction edges were within about 0.8 eV, as often high as low. MgO's was about 3 eV too low, and that of an oxide of Al and Ti 1.5 eV too high. So a change in the barrier for electrons between insulators was no better than predicting none. "}, "run_times": ["r²SCAN and HSE06 on the channel's crystal (8 atoms): 8 s on 16 vCPUs (Intel Xeon).", "melt, quench and vibrations of the glass with PET-MAD, 6 runs (105 atoms): 3,016 to 3,149 s each on 4 vCPUs (AMD EPYC).", "r²SCAN relaxation of the glass in the DFT code, 6 runs (105 atoms): 225 to 812 s each on 16 vCPUs (AMD EPYC, Intel Xeon).", "levels of the glass in the DFT code, once with HSE06 and twice with dielectric-dependent PBE0, 6 runs (105 atoms): 251 to 456 s each on 16 vCPUs (AMD EPYC, Intel Xeon).", "melt and quench of the insulator on the channel with PET-MAD, 10 runs (285 atoms): 754 to 2,300 s each on 16 vCPUs (AMD EPYC, Intel Xeon).", "r²SCAN relaxation of the stack in the DFT code, 10 runs (381 atoms): 159 to 376 s each on 16 vCPUs (AMD EPYC, Intel Xeon)."]}